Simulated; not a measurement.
{"formula": "BaMoO4", "space_group": "I4_1/a", "property": "a first look at the mean thermal expansion and, from orthorhombic up, each axis's", "method": {"name": "quasi-harmonic phonons in a learned potential, starting from the crystal as relaxed in r²SCAN", "program": "the learned potential PET-MAD", "settings": {"potential": "PET-MAD"}, "run_in": "PET-MAD", "by_quantity": ["bulk modulus: PET-MAD, Reuss's bound at 300 K, on a structure that the potential relaxed and DFT didn't", "Grüneisen parameter: PET-MAD, quasi-harmonic to first order, on a structure that the potential relaxed and DFT didn't, at 300 K", "heat capacity: PET-MAD, quasi-harmonic to first order, at constant pressure, on a structure that the potential relaxed and DFT didn't, at 300 K", "linear thermal expansion: PET-MAD, quasi-harmonic to first order, on a structure that the potential relaxed and DFT didn't, at 300 K; a mean over directions", "mean linear thermal expansion: PET-MAD, quasi-harmonic to first order, on a structure that the potential relaxed and DFT didn't; a mean over directions"], "in_general": "The potential, not DFT, relaxes the crystal, whose phonons are calculated with it pulled and pushed. Grüneisen's relation gives the expansion, at the volume of 0 K. A potential's phonons can change erratically with strain. Which axis expands most is often wrong. The potential gives the forces and stresses. Our own scripts relax the crystal and take its compliance and force constants by finite differences, phonopy interpolates those, and the scripts sum over the modes.", "caveats": ["This first-order formula was chosen here over the full quasi-harmonic one because it matched measured expansions better, and this crystal may have been among those compared."]}, "caution": "Some of these results are doubtful; see the notes after them.", "values": {"mean_linear_thermal_expansion_at_300_K_by_a_learned_potential_in_10⁻⁶/K": 8.9, "mean_linear_thermal_expansion_from_300_to_1000_K_by_a_learned_potential_in_10⁻⁶/K": 9.7, "mean_Grüneisen_parameter_at_300_K_by_a_learned_potential": 0.84, "thermal_pressure_coefficient_at_300_K_by_a_learned_potential_in_MPa/K": 1.63, "Reuss_bulk_modulus_at_300_K_by_a_learned_potential_in_GPa": "59.3 (and 62.2 at 0 K without vibrations)", "heat_capacity_at_constant_pressure_at_300_K_by_a_learned_potential_in_J/(K·mol_of_atoms)": 19.7, "thermal_expansion_along_a_at_300_K_by_a_learned_potential_in_10⁻⁶/K": 6.1, "thermal_expansion_along_b_at_300_K_by_a_learned_potential_in_10⁻⁶/K": 6.1, "thermal_expansion_along_c_at_300_K_by_a_learned_potential_in_10⁻⁶/K": 14.5}, "structure": {"origin_choice": 2, "cell": {"a": 5.615, "c": 12.761}, "sites": [["Ba", "4a", 0, 0.25, 0.125], ["Mo", "4b", 0, 0.25, 0.625], ["O", "16f", 0.1209, 0.0177, 0.7025]], "relaxed_in": "r²SCAN", "starting_structure": "a measured one from the Crystallography Open Database"}, "notes_on_the_results": {"notes": ["Thermal expansion, quasi-harmonic to first order, in the learned potential PET-MAD, which learned r²SCAN. The potential itself relaxed the crystal, to 16.75 Å³ per atom, and every value here is for that structure, which DFT didn't relax. The phonons are on a dense mesh, with the crystal pulled and pushed a little. The axes are those of its cell in I4_1/a, with a = 5.61 and c = 12.75 Å. The values along them are very unsure: the length of our pulls alone can part two equivalent directions by 10 × 10⁻⁶/K, as it did when hcp Zr was treated as orthorhombic. It leaves out electrons, spins, defects, melting and other changes of phase, and any anharmonicity beyond the modes' shift with strain.", "At 300 K the mean linear coefficient is 8.9 × 10⁻⁶/K: 6.1 across c and 14.5 along c. The mean coefficient is 6.0 at 100 K, 8.1 at 200 K, 9.3 at 400 K, 9.6 at 500 K, 9.8 at 700 K and 10.0 at 1000 K, and averages 9.7 from 300 to 1000 K. The modes and the stiffness are kept as at 0 K, so a real crystal's coefficient usually rises further when hot.", "At 300 K the coefficient is the mean Grüneisen parameter, 0.84, times the heat capacity, 1.93 J/(K cm³), over three times the bulk modulus, 60.8 GPa by Reuss's bound, all at the volume that zero-point motion gives at 0 K. The first two multiply to the thermal pressure coefficient, by which the pressure rises at fixed volume: 1.63 MPa/K.", "The lowest third of the modes, at 91 cm⁻¹ on average and with 45% of their kinetic energy on Ba, have a Grüneisen parameter of 1.08, and add 4.8 × 10⁻⁶/K to the mean coefficient. For the middle third (237 cm⁻¹, 87% on O) those are 0.80 and 3.2, and for the highest (660 cm⁻¹, 87% on O) 0.44 and 0.9.", "If the cell were held, the thermal pressure would grow by 1.54 across c and 1.74 along c, in MPa/K. The compliances that turn that into strain, at the volume of 0 K, are S₁₁ + S₁₂ = 9.66, S₁₃ = −5.03 and S₃₃ = 17.2 per TPa.", "Zero-point motion changes the static crystal's volume by +0.49%, and warming to 300 K by a further +0.56%. That takes the bulk modulus from the static crystal's 62.2 GPa to 59.3. The heat capacity at 300 K is 19.6 J/(K·mol of atoms) at constant volume, and 19.7 at constant pressure."], "on_the_method": {"caveats": ["The phonons are on a dense mesh, with the crystal pulled and pushed a little. The axes are those of its cell in I4_1/a, with a = 5.61 and c = 12.75 Å. The values along them are very unsure: the length of our pulls alone can part two equivalent directions by 10 × 10⁻⁶/K, as it did when hcp Zr was treated as orthorhombic. It leaves out electrons, spins, defects, melting and other changes of phase, and any anharmonicity beyond the modes' shift with strain."]}}, "run_times": {"this_calculation": ["The learned potential PET-MAD, relaxation (12 atoms): 16 s on 4 vCPUs (AMD EPYC).", "The learned potential PET-MAD, relaxation, and quasi-harmonic phonons in supercells (12-atom unit cell): 99 s on 4 vCPUs (AMD EPYC).", "Together these used 7.7 vCPU-minutes."]}}